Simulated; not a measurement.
{"formula": "ScTiCoRh", "space_group": "P4mm", "property": "optical response and colour of a metal", "method": {"name": "r²SCAN", "program": "dft", "known_error": "In our tests on 21 metals, its reflectance near 633 nm missed the measured one by 4 percentage points in the median, but by 19 to 28 in copper, TiN and AuAl₂, and in an earlier test by 38 in VN."}, "notes": ["The spectrum is that of independent particles, without local fields or spin–orbit coupling. The free electrons' damping isn't calculated, but taken as 0.1 eV. The transitions between bands are smeared by 0.1 eV, and their lifetimes, which would smooth peaks and dips, are left out.", "A reflectance is a flat surface's at normal incidence, and the colour is that of its mirror reflection in daylight. They and ε are means over polarisations. The film is free-standing and has that mean ε, and the sunlight is AM1.5G. The sphere is far smaller than the wavelength, and a value for a range is a mean over photon energy. The dip is the lowest clear local minimum from 390 to 750 nm, and its place is only rough.", "These are the figures of the magnetic order that is given, and can change much with that order. The plasma energy and colour can be far off if the moments are false.", "The lowest plasmon is taken as the first energy at which ε₁ rises through zero with an ε₂ under 2, or under 5 if that zero is sharp. The strongest peak of energy loss can lie far higher. Over 8 eV ε₁ often grazes zero, so the plasmon can be many eV wide, and another zero could have counted. Its energy hasn't been tested against measurement.", "The remaining notes are on the crystal's structure and ground state.", "r²SCAN puts the magnetic metals Cr, Fe and Co too low in energy beside many of their compounds, so one that has been made can seem unstable, most of all where that element is among its competing phases.", "r²SCAN can give a metal moments that are too large, or that the real one lacks, and can choose the wrong order."], "values": {"unscreened_plasma_energy_of_free_electrons_eV": 3.44, "least_unscreened_plasma_energy_over_polarisations_eV": 3.35, "polarisation_of_plasmon_and_onset": "none, as they are those of the mean ε", "lowest_plasmon_eV": 13.2, "interband_onset_eV": null, "reflectance_percent": {"450 nm": 49, "550 nm": 46, "633 nm": 46, "650 nm": 46}, "permittivity_at_633_nm": {"ε1": 6.4, "ε2": 17}, "dip_in_reflectance": {"wavelength_nm": 620, "reflectance_percent": 46}, "interband_ε2": {"0.5 eV": 53, "0.75 eV": 37, "1 eV": 29, "1.25 eV": 27, "1.5 eV": 19, "2 eV": 17, "3 eV": 19, "5 eV": 11}, "colour_CIELAB": {"L*": 74, "a*": 1, "b*": -2, "C*": 3}, "sunlight_absorbed_by_an_opaque_piece_percent": 47, "daylight_through_a_10_nm_film_percent": 26, "width_of_hyperbolic_range_eV": 0.0, "absorption_of_a_small_sphere_in_water_um2_per_um3": {"400 to 700 nm": 11, "700 to 1350 nm": 6.0}, "mean_interband_ε2_from_800_to_2500_nm": 32}, "structure": {"cell": {"a": 3.085, "c": 6.343}, "sites": [["Sc", "1a", 0, 0, 0], ["Ti", "1a", 0, 0, 0.4825], ["Co", "1b", 0.5, 0.5, 0.2666], ["Rh", "1b", 0.5, 0.5, 0.7241]], "relaxed_in": "r²SCAN", "starting_structure": "a calculated one from the Alexandria database"}, "ground_state": {"method": "r²SCAN", "program": "dft", "energy_above_hull_meV_per_atom": 76, "magnetic_order": "ferromagnetic"}, "notes_on_the_results": {"notes": ["The free electrons' plasma energy is 3.44 eV (3.3 across c and 3.6 along c). The mean ε₁ first rises through zero at 0.99 eV, but with an ε₂ of 30 that is too damped to count as a plasmon. The lowest zero that is sharp, or has little loss, is the plasmon at 13.20 eV.", "The mean ε₂ of the transitions between bands is already over 1 at 0.3 eV, the lowest energy that is looked at, so no onset is given. A clear window, in which it stays under 1 just above the plasmon, is looked for only where the plasmon lies under 5 eV.", "At 633 nm, depending on the polarisation, it reflects 43% across c and 51% along c, a contrast of 8 points.", "The absorption of a small sphere of it in water has no strong, clear peak between 0.5 and 5 eV, but rises to 48 μm² per μm³ by 5 eV. The sphere's plasmon needs ε₁ near −3.5 and a small ε₂.", "From 0.77 eV to 1.49 eV, ε₁ is negative for one polarisation and positive for another, and that is the widest of several such stretches. But to count as hyperbolic it has to be larger in size than ε₂ in both, and no such range is 0.05 eV wide. Within that stretch it comes nearest at 1.28 eV, where ε is −5.9 + 24i across c and 7.7 + 31i along c."]}, "run_times": {"this_property": ["r²SCAN single point with independent-particle optics (4 atoms, 3,600 k-points, 1,800-point k-mesh for the optics, 71 bands, k·p interpolation between the k-points, spin-polarised): 2.8 min on 4 vCPUs (Intel Xeon)."]}}